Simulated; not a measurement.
{"formula": "KAgHgSe2", "space_group": "C2/m", "property": "band gap", "method": {"name": "HSE06, without phonons or spin–orbit coupling, but for the values that name the coupling", "program": "dft", "known_error": "In our tests on 80 compounds of Cu or Ag, HSE06 missed the measured gap by 0.35 eV on average, and was usually too narrow."}, "notes": ["The change that spin–orbit coupling makes to the gap is from HSE06 made self-consistent with it."], "caution": "The crystal's structure or ground state is in some doubt; see the notes after the results.", "values": {"band_gap_eV": 0.93, "gap_type": "direct", "valence_top_at": "Γ", "conduction_bottom_at": "Γ", "least_direct_gap_eV": 0.93, "band_gap_with_spin_orbit_eV": 0.92, "least_direct_gap_with_spin_orbit_eV": 0.92}, "structure": {"cell": {"a": 15.399, "b": 4.31, "c": 8.432, "beta": 99.15}, "sites": [["K", "4i", 0.2371, 0, 0.2316], ["Ag", "4i", 0.0971, 0, 0.5639], ["Hg", "4i", 0.4814, 0, 0.2169], ["Se", "4i", 0.1126, 0, 0.8826], ["Se", "4i", 0.3717, 0, 0.5945]], "relaxed_in": "r²SCAN+rVV10", "starting_structure": "a calculated one from the Alexandria database"}, "ground_state": {"method": "r²SCAN+rVV10", "program": "dft", "energy_above_hull_meV_per_atom": 37, "band_gap_eV": 0.42, "band_gap_with_spin_orbit_eV": 0.41, "magnetic_order": "none"}, "notes_on_the_results": {"notes": ["The coupling changes the ground state's gap by at most a third, and on average narrows its direct gaps by under a third of the least one, so the bands are taken not to be inverted by it.", "The remaining notes are on the crystal's structure and ground state.", "The crystal's relaxation moved far from the starting structure."]}, "run_times": {"this_property": ["HSE06 single point with band energies, 3 runs (10 atoms): from 19 s (80 k-points, bands at 4 k-points) to 34 s (25 k-points, bands at 5 k-points) on 16 vCPUs, summing to 86 s.", "HSE06 single point, 3 runs (10 atoms): from 16 s (36 k-points) to 45 s (80 k-points) on 16 vCPUs (Intel Xeon), summing to 83 s.", "HSE06+SOC single point (10 atoms, 36 k-points): 7.5 min on 16 vCPUs (Intel Xeon).", "Together these used 2.7 vCPU-hours."]}}